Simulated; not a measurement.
{"formula": "AuSn2Sb", "space_group": "R3m", "property": "Bader charges", "method": {"name": "r²SCAN+rVV10, with Bader's analysis of the density", "program": "our DFT code", "known_error": "In our tests on over 100 crystals, our DFT code's and VASP's mean charges of an element differed by 0.01 e in the median, and by about 0.3 e at most, in perchlorates, where our DFT code's match a calculation with all the electrons."}, "notes": ["Sites are numbered by element in the order of the structure's list, and are given only where an element's atoms differ by 0.05 e or more.", "A Bader charge is not an oxidation state: in a salt it's usually smaller, and in an alloy it also counts how the atoms share the space.", "Our own script averages the atoms' charges, and gives any maximum of the density on a bond between two like atoms of a non-metal or metalloid to those atoms.", "Electrons between the atoms, as in an electride, count as an atom's unless the density has a maximum there.", "The values leave out spin–orbit coupling."], "caution": "The crystal's structure or ground state is in some doubt; see the notes after the results.", "values": {"mean_charges_e": {"Au": -0.81, "Sn": 0.55, "Sb": -0.3}, "charges_of_unlike_sites_e": {"Sn1": 0.59, "Sn2": 0.52}, "mean_basin_volumes_Å3": {"Au": 25.8, "Sn": 23.3, "Sb": 31.3}}, "structure": {"cell": {"a": 4.169, "c": 20.653}, "sites": [["Au", "3a", 0, 0, 0], ["Sn", "3a", 0, 0, 0.4039], ["Sn", "3a", 0, 0, 0.5907], ["Sb", "3a", 0, 0, 0.8339]], "relaxed_in": "r²SCAN+rVV10", "starting_structure": "a calculated one from the Alexandria database"}, "ground_state": {"method": "r²SCAN+rVV10", "program": "our DFT code", "energy_above_hull_meV_per_atom": 99, "magnetic_order": "none"}, "notes_on_the_results": {"notes": ["The remaining notes are on the crystal's structure and ground state.", "Another structure of this formula, one from Alexandria in space group R-3m, lies 59 meV per atom below the crystal."]}, "run_times": {"this_property": ["Our DFT code, r²SCAN+rVV10 single point with Bader charges (4 atoms, 2,048 k-points): 27 s on 4 vCPUs (Intel Xeon)."]}}